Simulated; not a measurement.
{"series": "Cr on Mg's site in different crystals", "what_changes": "the host, in order of its band gap", "about": "These values are gathered from the members' own records, and the series may have further members that aren't given here. A pair of members is compared in the methods that have both. The methods disagree on it if two put it in opposite orders, each by more than any stated margin, and it's otherwise too close to tell if one is within that margin. Signs are counted likewise. A percentage is null where the mean size is within the margin. Agreement between methods doesn't show that they're right.", "quantities": [{"quantity": "the donor level, at which it stops being positive, in eV below the conduction-band bottom", "methods_and_checks": ["Each member is one guest atom in a supercell at one k-point, corrected for the cell's size, and usually by a larger cell in r²SCAN, which in narrow gaps has four. With VASP its structures were searched for in PBEsol and relaxed in r²SCAN, with rVV10 where that is named. The hybrids HSE06 and DD-RSH-CAM, in our DFT code, start mainly from those and from each other's, and r²SCAN's levels are set against HSE06's band edges, so the three aren't independent. Spin–orbit coupling is left out. Where an element has several sites, members may be on different ones. A value that isn't settled is left out, and the members' own records have further doubts. On 104 measured levels r²SCAN was 14% of the gap off on average, which passed our mark. It missed on 3d metals on a site and in Ge. On 105 measured levels HSE06 was 13% of the gap off on average, which passed our mark. It missed on 3d metals on a site, on interstitials and in Ge. On 98 measured levels DD-RSH-CAM was 16% of the gap off on average, which passed our mark. It missed on 3d metals on a site, on interstitials, in Ge, on single acceptors, on interstitial hydrogen and on 3d metals. The tests of the method as it's run here weren't blind: the calculation, and our rules for which values count, were refined after results on those cases had been seen, though nothing was fitted to them. In earlier blind tests against measurement, all three passed our mark on hydrogen and missed it on single donors, and r²SCAN passed it on 3d metals and missed it on single acceptors. A level in the gap is never negative, so the tally of signs says nothing here."], "members": [{"member": "MgZn7Se8 (F-43m)", "r²SCAN": 1.55, "HSE06": 1.92, "DD-RSH-CAM": 2.73}, {"member": "MgZn3Se4 (P-43m)", "r²SCAN": 1.68, "HSE06": 2.03, "DD-RSH-CAM": 2.85}, {"member": "Mg3CdTe4 (P-43m)", "r²SCAN+rVV10": 2.02, "HSE06": 2.41, "DD-RSH-CAM": 3.25}, {"member": "MgZnSe2 (P-4m2)", "r²SCAN+rVV10": 1.86, "HSE06": 2.19, "DD-RSH-CAM": 3.1}, {"member": "MgZnO2 (Pmc2_1)", "r²SCAN": 0.36, "HSE06": 0.61, "DD-RSH-CAM": 1.42}, {"member": "MgO (Fm-3m)", "r²SCAN": 1.7, "HSE06": 2.08, "DD-RSH-CAM": 2.96}, {"member": "MgAl2O4 (Fd-3m)", "r²SCAN": 3.08, "HSE06": 3.48, "DD-RSH-CAM": 4.45}], "agreement": {"margin": 0.05, "all methods": {"on_each_member's_sign": {"agree": 7, "disagree": 0}, "on_each_pair's_order": {"agree": 20, "disagree": 0, "too_close_to_tell": 1}}, "DD-RSH-CAM against HSE06": {"on_each_member's_sign": {"agree": 7, "disagree": 0}, "on_each_pair's_order": {"agree": 20, "disagree": 0, "too_close_to_tell": 1}, "mean_difference": 0.863, "mean_absolute_difference_as_percent_of_the_mean_size": 41.0, "mean_absolute_difference_in_changes_between_members_as_percent_of_their_mean_size": 7.6}, "r²SCAN against HSE06": {"on_each_member's_sign": {"agree": 5, "disagree": 0}, "on_each_pair's_order": {"agree": 9, "disagree": 0, "too_close_to_tell": 1}, "mean_difference": -0.35, "mean_absolute_difference_as_percent_of_the_mean_size": 17.3, "mean_absolute_difference_in_changes_between_members_as_percent_of_their_mean_size": 5.6}, "r²SCAN+rVV10 against HSE06": {"on_each_member's_sign": {"agree": 2, "disagree": 0}, "on_each_pair's_order": {"agree": 1, "disagree": 0}, "mean_difference": -0.36, "mean_absolute_difference_as_percent_of_the_mean_size": 15.7, "mean_absolute_difference_in_changes_between_members_as_percent_of_their_mean_size": 27.3}}}, {"quantity": "the acceptor level, at which it turns negative, in eV above the valence-band top", "methods_and_checks": ["Each member is one guest atom in a supercell at one k-point, corrected for the cell's size, and usually by a larger cell in r²SCAN, which in narrow gaps has four. With VASP its structures were searched for in PBEsol and relaxed in r²SCAN, with rVV10 where that is named. The hybrids HSE06 and DD-RSH-CAM, in our DFT code, start mainly from those and from each other's, and r²SCAN's levels are set against HSE06's band edges, so the three aren't independent. Spin–orbit coupling is left out. Where an element has several sites, members may be on different ones. A value that isn't settled is left out, and the members' own records have further doubts. On 104 measured levels r²SCAN was 14% of the gap off on average, which passed our mark. It missed on 3d metals on a site and in Ge. On 105 measured levels HSE06 was 13% of the gap off on average, which passed our mark. It missed on 3d metals on a site, on interstitials and in Ge. On 98 measured levels DD-RSH-CAM was 16% of the gap off on average, which passed our mark. It missed on 3d metals on a site, on interstitials, in Ge, on single acceptors, on interstitial hydrogen and on 3d metals. The tests of the method as it's run here weren't blind: the calculation, and our rules for which values count, were refined after results on those cases had been seen, though nothing was fitted to them. In earlier blind tests against measurement, all three passed our mark on hydrogen and missed it on single donors, and r²SCAN passed it on 3d metals and missed it on single acceptors. A level in the gap is never negative, so the tally of signs says nothing here."], "members": [{"member": "MgZn7Se8 (F-43m)", "r²SCAN": 2.19, "HSE06": 2.31, "DD-RSH-CAM": 2.99}, {"member": "MgZn3Se4 (P-43m)", "r²SCAN": 2.23, "HSE06": 2.34, "DD-RSH-CAM": 3.06}, {"member": "Mg3CdTe4 (P-43m)", "r²SCAN+rVV10": 1.88, "HSE06": 1.91, "DD-RSH-CAM": 2.55}, {"member": "MgZnSe2 (P-4m2)", "r²SCAN+rVV10": 2.42, "HSE06": 2.56, "DD-RSH-CAM": 3.34}, {"member": "MgZnO2 (Pmc2_1)", "note": "None is counted, though there may be one, in each method."}, {"member": "MgO (Fm-3m)", "note": "None was found in r²SCAN and HSE06.", "DD-RSH-CAM": 8.21}, {"member": "MgAl2O4 (Fd-3m)", "r²SCAN": 6.1, "HSE06": 6.15, "DD-RSH-CAM": 7.97}], "agreement": {"margin": 0.05, "all methods": {"on_each_member's_sign": {"agree": 5, "disagree": 0}, "on_each_pair's_order": {"agree": 9, "disagree": 0, "too_close_to_tell": 1}}, "HSE06 against DD-RSH-CAM": {"on_each_member's_sign": {"agree": 5, "disagree": 0}, "on_each_pair's_order": {"agree": 9, "disagree": 0, "too_close_to_tell": 1}, "mean_difference": -0.928, "mean_absolute_difference_as_percent_of_the_mean_size": 23.3, "mean_absolute_difference_in_changes_between_members_as_percent_of_their_mean_size": 22.0}, "r²SCAN against DD-RSH-CAM": {"on_each_member's_sign": {"agree": 3, "disagree": 0}, "on_each_pair's_order": {"agree": 2, "disagree": 0, "too_close_to_tell": 1}, "mean_difference": -1.17, "mean_absolute_difference_as_percent_of_the_mean_size": 25.0, "mean_absolute_difference_in_changes_between_members_as_percent_of_their_mean_size": 21.5}, "r²SCAN+rVV10 against DD-RSH-CAM": {"on_each_member's_sign": {"agree": 2, "disagree": 0}, "on_each_pair's_order": {"agree": 1, "disagree": 0}, "mean_difference": -0.795, "mean_absolute_difference_as_percent_of_the_mean_size": 27.0, "mean_absolute_difference_in_changes_between_members_as_percent_of_their_mean_size": 31.6}}}, {"quantity": "formation energy from the elements at 0 K, with the Fermi level in mid-gap, in eV", "methods_and_checks": ["The guest comes from its element at 0 K, and any atom that it replaces returns to its own, so no compound limits their chemical potentials. The Fermi level is in the middle of HSE06's gap, and each method has its own lowest charge there. The elements have r²SCAN's structures and magnetic orders in each method, but for weak moments and moves worth under 0.05 eV, and any change that r²SCAN found in a larger supercell is added in each. Unless it's noted otherwise, the r²SCAN and rev-vdW-DF2 values are VASP's, shifted by our DFT code's difference from it on single points in r²SCAN. The HSE06 value comes from the same code and supercells as its levels, with no dispersion forces. The rev-vdW-DF2 value comes from single points in VASP on r²SCAN's structures and spins, at each charge within 0.5 eV of the lowest in r²SCAN. HSE06's and rev-vdW-DF2's formation energies haven't been checked against measurements."], "members": [{"member": "MgZn7Se8 (F-43m)", "note": "HSE06's value rests on elemental Cr, and a hybrid is poorly suited to a magnetic metal.", "r²SCAN": 2.25, "HSE06": 1.68, "rev-vdW-DF2": 2.73}, {"member": "MgZn3Se4 (P-43m)", "note": "HSE06's value rests on elemental Cr, and a hybrid is poorly suited to a magnetic metal.", "r²SCAN": 2.25, "HSE06": 1.67, "rev-vdW-DF2": 2.72}, {"member": "Mg3CdTe4 (P-43m)", "note": "HSE06's value rests on elemental Cr, and a hybrid is poorly suited to a magnetic metal.", "r²SCAN+rVV10": 2.21, "HSE06": 1.58, "rev-vdW-DF2": 2.63}, {"member": "MgZnSe2 (P-4m2)", "note": "HSE06's value rests on elemental Cr, and a hybrid is poorly suited to a magnetic metal.", "r²SCAN+rVV10": 2.32, "HSE06": 1.68, "rev-vdW-DF2": 2.73}, {"member": "MgZnO2 (Pmc2_1)", "note": "The charge in mid-gap is +2 in r²SCAN, +1 in HSE06, +2 in rev-vdW-DF2. HSE06's value rests on elemental Cr, and a hybrid is poorly suited to a magnetic metal.", "r²SCAN": 1.39, "HSE06": 1.35, "rev-vdW-DF2": 1.57}, {"member": "MgO (Fm-3m)", "note": "HSE06's value rests on elemental Cr, and a hybrid is poorly suited to a magnetic metal.", "r²SCAN": 1.44, "HSE06": 1.17, "rev-vdW-DF2": 2.05}, {"member": "MgAl2O4 (Fd-3m)", "note": "HSE06's value rests on elemental Cr, and a hybrid is poorly suited to a magnetic metal.", "r²SCAN": 3.09, "HSE06": 2.82, "rev-vdW-DF2": 3.62}], "agreement": {"margin": 0.1, "all methods": {"on_each_member's_sign": {"agree": 7, "disagree": 0}, "on_each_pair's_order": {"agree": 14, "disagree": 1, "too_close_to_tell": 6}}, "rev-vdW-DF2 against HSE06": {"on_each_member's_sign": {"agree": 7, "disagree": 0}, "on_each_pair's_order": {"agree": 14, "disagree": 1, "too_close_to_tell": 6}, "mean_difference": 0.871, "mean_absolute_difference_as_percent_of_the_mean_size": 51.0, "mean_absolute_difference_in_changes_between_members_as_percent_of_their_mean_size": 55.3}, "r²SCAN against HSE06": {"on_each_member's_sign": {"agree": 5, "disagree": 0}, "on_each_pair's_order": {"agree": 8, "disagree": 0, "too_close_to_tell": 2}, "mean_difference": 0.346, "mean_absolute_difference_as_percent_of_the_mean_size": 19.9, "mean_absolute_difference_in_changes_between_members_as_percent_of_their_mean_size": 38.0}, "r²SCAN+rVV10 against HSE06": {"on_each_member's_sign": {"agree": 2, "disagree": 0}, "on_each_pair's_order": {"agree": 0, "disagree": 0, "too_close_to_tell": 1}, "mean_difference": 0.635, "mean_absolute_difference_as_percent_of_the_mean_size": 39.0, "mean_absolute_difference_in_changes_between_members_as_percent_of_their_mean_size": null}}}]}